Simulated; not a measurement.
{"formula": "Sc6Pd5Al", "space_group": "Cmmm", "property": "core-level shift in X-ray photoemission", "of": {"line": "Sc 2p", "reference": "scandium, in space group 194"}, "method": {"name": "r²SCAN without spin–orbit coupling, with a core electron lifted to the Fermi level on one atom in a supercell of 72 atoms, and the valence electrons relaxed (ΔSCF). Our own script subtracts the reference crystal's result", "program": "VASP 6.6.1", "known_error": "In our tests on 43 lines of metals it missed the measured shifts by 0.3 eV on average, and Pd's and Pt's in intermetallics were about 0.6 too high."}, "notes": ["The sites of Sc are numbered as the structure lists them, and a value without a site is the mean over its atoms.", "A positive shift is a higher binding energy than the reference's. The initial-state part is from the level's depth in the ground state, and the screening part is positive where the hole is screened less well than in the reference. Satellites, vibrations and surfaces are left out.", "The level's depth is from the crystal's own cell, and the screening part from two runs of the supercell with the same settings, with the hole and without. There the hole's atom is a species of its own, and the others may have softer PAW files.", "The reference was calculated at its measured structure."], "structure": {"cell": {"a": 4.664, "b": 14.142, "c": 6.621}, "sites": [["Sc", "4k", 0, 0, 0.2388], ["Sc", "8n", 0, 0.3298, 0.251], ["Pd", "2b", 0.5, 0, 0], ["Pd", "4i", 0, 0.1705, 0], ["Pd", "4j", 0, 0.1479, 0.5], ["Al", "2c", 0.5, 0, 0.5]], "relaxed_in": "r²SCAN", "starting_structure": "a calculated one from the Alexandria database"}, "values": {"binding_energy_from_the_fermi_level_eV": 398.94, "binding_energy_shift_eV": 0.64, "initial_state_part_eV": 0.46, "screening_part_eV": 0.18, "binding_energy_from_the_fermi_level_by_site_eV": {"Sc1": 398.85, "Sc2": 398.98}, "binding_energy_shift_by_site_eV": {"Sc1": 0.55, "Sc2": 0.68}, "initial_state_part_by_site_eV": {"Sc1": 0.29, "Sc2": 0.54}, "screening_part_by_site_eV": {"Sc1": 0.25, "Sc2": 0.14}, "counted_from": "the Fermi level", "reference_counted_from": "the Fermi level"}, "ground_state": {"method": "r²SCAN", "program": "our DFT code", "energy_above_hull_meV_per_atom": 16, "magnetic_order": "none"}, "repeats": [{"of": "a core-hole calculation", "report": ["Binding energies of Sc 2p3/2 by our DFT code in r²SCAN, with a hole in the same supercell and on the same scale: Sc1 398.82, Sc2 398.98 eV. Their zero is corrected by VASP's finer mesh of k-points, so this doesn't check where that lies. Less VASP's initial-state estimate, they leave a mean screening shift of +0.17 eV. Whether the crystal is treated as a metal is taken from VASP.", "The second screening shift is our DFT code's whole shift less VASP's initial-state estimate, so it includes any difference between the codes' ground-state levels."], "run_times": {"this_calculation": ["Our DFT code, r²SCAN ΔSCF core-level binding energy from a ground state and a core-hole run, 3 runs: from 55 s (36 atoms, 48 k-points) to 7.5 min (72 atoms, 3×3×3 k-mesh) on 16 vCPUs (AMD EPYC), summing to 14 min."]}}], "run_times": {"this_property": ["Its runs, timed or not, include those on its reference."]}}